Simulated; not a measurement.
{"formula": "ZnSb", "space_group": "Pbca", "property": "an insulator's quasiparticle gap, as photoemission measures it", "method": {"name": "a repeat of G₀W₀, starting from the crystal as relaxed in r²SCAN", "program": "VASP 6.6.1", "settings": {"start": "r²SCAN"}, "as_run": ["G₀W₀ was repeated only on a coarser k-mesh and with the smaller bases, with no estimate of the repeat's own error. The corrections for finer meshes and for the largest basis are our DFT code's in both results, and are unchecked."], "by_quantity": ["band gap, least direct gap: G₀W₀ from r²SCAN"], "the_first_calculation_in_general": "One step of many-body perturbation theory corrects a starting functional's band edges for screened exchange and correlation. Excitons, phonons and spin–orbit coupling, which usually lower absorption edges, are left out. Started from r²SCAN it averaged 0.1 eV above 24 simple solids' measured gaps, and started from HSE06 0.3, scattering by 0.2. From r²SCAN, shallow filled d levels left gaps too narrow, by 1.4 eV in CuCl and 0.5 in ZnO, probably partly because our basis is incomplete. Our DFT code calculates the quasiparticle levels. Our own scripts extrapolate them in plane waves and k-points, interpolate the corrections onto the crystal's denser bands, and for heavy atoms may estimate spin–orbit coupling from its effect in r²SCAN."}, "caution": "Some of these results are doubtful; see the notes after them.", "structure": {"cell": {"a": 6.22, "b": 7.729, "c": 8.138}, "sites": [["Zn", "8c", 0.0366, 0.1041, 0.1269], ["Sb", "8c", 0.1416, 0.5832, 0.8914]], "relaxed_in": "r²SCAN", "starting_structure": "a measured one from the Crystallography Open Database"}, "values": {"band_gap_by_G₀W₀_from_r²SCAN_in_eV": 0.62, "least_direct_gap_by_G₀W₀_from_r²SCAN_in_eV": 0.94, "excess_of_the_least_direct_gap_over_the_band_gap_by_G₀W₀_from_r²SCAN_in_eV": 0.32}, "notes_on_the_results": {"notes": ["VASP repeated G₀W₀ from r²SCAN on the ground state's structure, with its own PAW files, on 2 k-points. A band edge lies off that mesh, so the two codes are taken to differ there as they do on it. VASP also repeated the runs that extrapolate the basis, up to a cutoff of 165 eV in the screening, on a coarse mesh. The corrections for finer meshes and higher cutoffs are our DFT code's.", "Band gap by G₀W₀: 0.62 eV with VASP's runs in place of those of our DFT code, against 0.57 from our DFT code alone. The least direct gap is 0.94 eV, against 0.88.", "G₀W₀ was repeated only on a coarser k-mesh and with the smaller bases, with no estimate of the repeat's own error. The corrections for finer meshes and for the largest basis are our DFT code's in both results, and are unchecked."]}, "run_times": {"this_calculation": ["VASP, G₀W₀@r²SCAN quasiparticle energies with their ground state, 2 runs (16 atoms, 2 k-points): 14 min (1,056 bands, 100 eV screening cutoff) and 16 min (1,120 bands, 105 eV screening cutoff) on 16 vCPUs (AMD EPYC).", "VASP, G₀W₀@r²SCAN quasiparticle energies with their ground state (16 atoms, 2 k-points, 2,040 bands, 165 eV screening cutoff): 26 min on 60 vCPUs (AMD EPYC).", "Together these used 34 vCPU-hours."]}}